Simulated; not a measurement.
{"formula": "Cs2NbI4Cl2", "space_group": "I4/mmm", "property": "relaxed structure and formation energy", "method": {"name": "r²SCAN+rVV10", "program": "dft"}, "notes": ["A learned potential took the relaxation's first steps, and DFT finished it. No distortion of lower symmetry was looked for, except any that an order of spins or orbitals brings, so the crystal may be unstable against one.", "The values with spin–orbit coupling rest on a further run, with no atom moved and the spins started along c. All the others leave it out.", "The hull is built from a list of measured and predicted phases of these elements, in the same method. Most of those were relaxed by a learned potential and then loosely by DFT, which in a few left the potential's cell as it was.", "In our tests the cohesive energies of 22 transition metals missed by 0.4 eV per atom on average, and a compound carries its elements' errors in proportion.", "The formation energy is relative to bcc Cs, bcc Nb, solid I₂ and Cl₂ molecules.", "Our list of phases has no other structure of this formula, so none was compared.", "Its gap is called direct or indirect in the zone of the magnetic cell, which is twice as large as the crystal's primitive cell and folds its bands.", "Without a U, the gap in r²SCAN+rVV10 of a compound with moments on an open d shell can be several times too narrow.", "r²SCAN+rVV10 can choose the wrong magnetic order, or give one to a crystal that really has none."], "structure": {"cell": {"a": 8.246, "c": 10.326}, "sites": [["Cs", "4d", 0, 0.5, 0.25], ["Nb", "2a", 0, 0, 0], ["I", "8h", 0.2443, 0.2443, 0], ["Cl", "4e", 0, 0, 0.2289]], "relaxed_in": "r²SCAN+rVV10", "before_relaxation": {"source": "a guess, made by putting other elements into another crystal's structure, and relaxing or resizing it with learned potentials", "space_group": "I4/mmm", "cell": {"a": 8.169, "c": 10.783}, "sites": [["Cs", "4d", 0, 0.5, 0.25], ["Nb", "2a", 0, 0, 0], ["I", "8h", 0.2459, 0.2459, 0], ["Cl", "4e", 0, 0, 0.2198]]}}, "values": {"formation_energy_eV_per_atom": -1.463, "energy_above_hull_meV_per_atom": 1, "cohesive_energy_eV_per_atom": 3.33, "band_gap_eV": 0.63, "gap_is_direct": true, "least_direct_gap_eV": 0.63, "density_g_per_cm3": 4.43, "volume_Å3_per_atom": 39.01, "magnetic_order": "antiferromagnetic", "kind_of_order_is_decided_in_this_method": true, "net_moment_μB_per_formula_unit": 0.0, "formation_energy_with_spin_orbit_eV_per_atom": -1.453, "band_gap_with_spin_orbit_eV": 0.61, "dimensions_of_bonding": 3, "is_polar": false, "nearest_neighbours_Å": {"Nb–Cl": 2.36, "Nb–I": 2.85, "Cs–I": 3.89}, "neighbours": {"Cs": "8 I at 3.89 Å and 4 Cl at 4.13 Å [CsI₈Cl₄ cuboctahedron]", "Nb": "2 Cl at 2.36 Å (180° apart) and 4 I at 2.85 Å [NbCl₂I₄ octahedron]", "I": "1 Nb at 2.85 Å and 4 Cs at 3.89 Å", "Cl": "1 Nb at 2.36 Å and 4 Cs at 4.13 Å"}, "lowest_mixture_of_other_formulas": [{"formula": "Cs2NbI6", "space_group": "I4/mmm", "share_of_atoms": 0.667, "formation_energy_eV_per_atom": -1.168, "structure_is_from": "Alexandria"}, {"formula": "Cs2NbCl6", "space_group": "I4/mmm", "share_of_atoms": 0.333, "formation_energy_eV_per_atom": -2.057, "structure_is_by_analogy": true}], "energy_above_that_mixture_meV_per_atom": 1}, "notes_on_the_results": {"notes": ["The relaxed crystal is itself among the listed phases, one built by analogy with a form of Cs₂NbBr₄Cl₂."], "on_the_method": {"known_error": "On compounds with a large volume per atom in our tests, it missed measured formation enthalpies by 0.06 eV per atom and volumes by 1.7% on average. Its competing phases and elements may have used any of our builds. Put on one zero, their energies agreed within 0.13 meV per atom in nine of ten, but about one magnetic run in fifty ended in another state."}}, "run_times": {"relaxation_and_ground_state": ["The learned potential PET-MAD, first guess at the structure, which DFT may not use (9 atoms): 11 s on 4 vCPUs (AMD EPYC).", "r²SCAN+rVV10 single point, 7 runs: from 8 s (9 atoms, 45 k-points, light settings) to 21 s (9 atoms, 4×4×4 k-mesh, spin-polarised, light settings) on 4 vCPUs, summing to 88 s.", "r²SCAN+rVV10 single point (18 atoms, 32 k-points, spin-polarised, light settings): 7 s on 16 vCPUs (AMD EPYC).", "r²SCAN+rVV10 relaxation, 4 runs (spin-polarised): from 6 s (9 atoms, 128 k-points, 2 steps) to 51 s (18 atoms, 64 k-points, 2 steps) on 16 vCPUs, summing to 78 s.", "r²SCAN+rVV10 single point with band energies, 3 runs (18 atoms, spin-polarised): from 13 s (32 k-points, bands at 9 k-points) to 2.1 min (64 k-points, bands at 58 k-points) on 16 vCPUs, summing to 3.4 min.", "r²SCAN+rVV10+SOC single point with band energies (18 atoms, 32 k-points, bands at 9 k-points): 41 s on 16 vCPUs (AMD EPYC).", "Together these used 95 vCPU-minutes."]}}